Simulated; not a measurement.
{"step": "Si–H + H₂S → Si–SH + H₂", "site": "a dangling bond on Si, backed by two Si and one Ge (a centre of the Pb family)", "place": "0.9 Å into the Si₀.₇₅Ge₀.₂₅ from interface 1, strained Si₀.₇₅Ge₀.₂₅(001) under SiO₂", "stack": "SiO₂ on strained Si₀.₇₅Ge₀.₂₅(001)", "series": ["a molecule that takes the H off one passivated site (at H106, a dangling bond on Si, backed by two Si and one Ge (a centre of the Pb family)) in a stack of SiO₂ on strained Si₀.₇₅Ge₀.₂₅(001), by the molecule", "the step X–H + H₂S → X–SH + H₂ (X is the site's own atom), at the dangling bonds in a stack of SiO₂ on strained Si₀.₇₅Ge₀.₂₅(001)"], "model": "The clean cell has 208 atoms and is 10.9 × 10.9 Å in the plane. It repeats 18 Å of Si₀.₇₅Ge₀.₂₅ and 12 Å of amorphous SiO₂, with no vacuum. In the plane the Si₀.₇₅Ge₀.₂₅ has r²SCAN's lattice constant of Si (a = 5.444 Å). The alloy is ordered, but its atoms that bond to the film's anions are all Si, and so are those that bear H. Its band edges are those of a 16-atom cell of another order, which in r²SCAN lay within 0.06 eV (about 10% of the gap) of the mean of six random 64-atom ones. The film is one small, fully bonded network of about 2.2 g/cm³, which stands in for the glass. The channel's atoms with one, two and three bonds to O number 2, 5 and 2 at interface 1, and 2, 5 and 0 at interface 2. The cell has the bonds of a model of SiO₂ on Si(001). That is one of 48 networks that were annealed by switching bonds under a model of springs, with six H atoms on chosen sorts of site. The learned potential PET-MAD relaxed the lowest, and r²SCAN chose among eight for a low energy, a clean gap, a small field in the channel and a usual density. The cell was aged until 47 anneals and pushes with PET-MAD proposed nothing that r²SCAN put 0.01 eV lower. r²SCAN then relaxed its atoms and its period. A real interface has many local structures, and this is only one. The disorder of so small a cell leaves a built-in field of about 0.5 V/nm in the film, in HSE06, which shifts its levels with depth. The alloy's order has two planes of pure Si and two of half Ge in turn, which a trend with depth will follow. The three planes beside interface 2 have no Ge.", "method": "Plane-wave PAW DFT in our DFT code, with waves that fade out about a cutoff of 510 eV and end at 561, the one k-point (¼, ¼, ¼) and 0.01 eV of Gaussian smearing. A model of springs sketched routes for this step, with its possible partners and the sides from which they meet. A learned potential followed those, and proposed 3 routes. The meta-GGA r²SCAN took a single point at each one's top, and relaxed the ends of each, with all atoms free in a fixed lattice. It ran a climbing-image nudged elastic band of five inner images on 3 of them, and the one with about the lowest top is given, with a preference for the named bonds and for low ends. The screened hybrid HSE06 then relaxed that route's ends and band again. The values in the double range-separated hybrid HISS are single points on HSE06's structures. The values in r²SCAN+rVV10 and the GGA RPBE are single points on r²SCAN's structures. The periodic images of each stage's fitted dipole are removed by this study's own model of layered dielectrics. Every functional's start, top and end were solved with a search for lower electronic states. This is one step at one site of one model, and another mechanism can be lower. The energies have no vibrations, tunnelling or temperature.", "known_errors": "Against 10 measured activation energies of H₂'s reaction with dangling bonds and of the H's loss, with zero-point terms, HSE06 was 0.35 eV off on average (16% of their size). That missed our marks, but beat predicting no change between like cases. The others' mean misses were: HISS 0.36 eV (17%), r²SCAN 0.39 eV (18%). At the Si and Ge of a channel, its barriers counted from H₂ in the gas were on average 0.33 eV too low (21%), and its energies to free an H atom 0.48 eV too high (18%). Some of the measured barriers count from H₂ dissolved in the oxide, which could move that first error by 0.1 eV (6%) either way. Those are all in Si, SiGe, SiC or SiO₂, and no other material's, passivant's or step's energy was checked. In 162 cases drawn at random, a wider search from another seed found a top over 0.1 eV lower in r²SCAN for 11, by up to 1.05 eV (65% of its barrier). In 124 cases, VASP's r²SCAN barrier on the same structures differed by 0.01 eV on average (0.9%).", "notes": ["In r²SCAN another route's start, with the reactants placed otherwise, lies 0.14 eV under this one's, so the barrier from there is that much higher.", "In r²SCAN another route's end, with the products placed otherwise, lies 0.78 eV under this one's, so the barrier from there is that much higher."], "conventions": "The reaction energy is the end's less the start's. Each is this route's own local minimum, with the reactants or the products side by side, and their lowest form can lie well under it. Atoms keep their numbers in the clean stack, but for added ones and the site's own H, which follow those, and z runs across the layers. Each near atom is given in one periodic image, so a bond may cross the cell's edge. An IAO charge is an atom's charge in our DFT code's intrinsic atomic orbitals.", "bonds_in_HSE06": {"broken": ["Si100–H209", "S210–H212"], "formed": ["Si100–S210", "H209–H212"]}, "barrier_eV": {"HSE06": 1.23, "HISS": 1.42, "r²SCAN": 1.15, "r²SCAN+rVV10": 1.15, "RPBE": 1.05}, "reverse_barrier_eV": {"HSE06": 1.16, "HISS": 1.32, "r²SCAN": 1.05, "r²SCAN+rVV10": 1.04, "RPBE": 1.01}, "reaction_energy_eV": {"HSE06": 0.07, "HISS": 0.1, "r²SCAN": 0.1, "r²SCAN+rVV10": 0.1, "RPBE": 0.04}, "eV over the neutral passivated site alone and H₂S in the gas": {"start": {"HSE06": 1.03, "HISS": 0.95, "r²SCAN": 0.77, "r²SCAN+rVV10": 0.43, "RPBE": 1.67}, "top": {"HSE06": 2.27, "HISS": 2.38, "r²SCAN": 1.92, "r²SCAN+rVV10": 1.57, "RPBE": 2.71}, "end": {"HSE06": 1.11, "HISS": 1.05, "r²SCAN": 0.87, "r²SCAN+rVV10": 0.53, "RPBE": 1.71}}, "agreement_of_the_functionals": {"spread_of_the_barrier": "0.37 eV, or 30% of HSE06's barrier", "all_give_the_reaction_energy_one_sign": true}, "paths": {"HSE06": {"distance_along_it_angstrom": [0.0, 1.6, 2.3, 3.26, 4.35, 5.35, 5.46], "uncorrected_energy_eV": [0.0, 0.11, 0.38, 1.23, 0.25, 0.07, 0.07], "lengths_angstrom": {"Si100–H209": [1.48, 1.48, 1.49, 1.66, 2.28, 2.4, 2.4], "Si100–S210": [3.27, 3.07, 2.97, 2.48, 2.19, 2.16, 2.17], "H209–H212": [2.49, 2.0, 1.68, 1.03, 0.75, 0.75, 0.75], "S210–H212": [1.34, 1.34, 1.34, 1.62, 2.28, 2.4, 2.4]}}, "r²SCAN": {"distance_along_it_angstrom": [0.0, 0.75, 1.67, 2.47, 3.17, 4.0, 4.74], "uncorrected_energy_eV": [0.0, 0.08, 0.45, 1.15, 0.51, 0.17, 0.1], "lengths_angstrom": {"Si100–H209": [1.48, 1.48, 1.5, 1.66, 2.08, 2.37, 2.44], "Si100–S210": [3.17, 3.09, 2.98, 2.51, 2.25, 2.19, 2.18], "H209–H212": [2.28, 2.03, 1.57, 1.0, 0.76, 0.75, 0.75], "S210–H212": [1.34, 1.34, 1.35, 1.64, 2.15, 2.34, 2.39]}}}, "hydrogen's_vibrations_in_r²SCAN": {"moving_atoms_with_all_others_held": ["H209", "H212"], "harmonic_modes_per_cm": {"start": [400, 597, 783, 848, 2192, 2666], "top": ["970i", 514, 1014, 1086, 1429, 1738], "end": [353, 435, 493, 641, 786, 4178]}, "zero_point_energy_to_add_eV": {"barrier": {"H": -0.106, "D": -0.075}, "reverse_barrier": {"H": -0.068, "D": -0.048}, "reaction_energy": {"H": -0.037, "D": -0.026}}}, "rates": {"about": "Estimates as (kT/h) exp(−barrier/kT), with any zero-point term above, and with no entropy or tunnelling. They are for atoms that already lie as at that end, so the supply of a reactant isn't in them. A barrier under 0.15 eV has none, nor has a path with no top between its ends, or an end that is held or that lies over a dip. The isotope ratio is from the harmonic partition functions of the modes above. An error of 0.1 eV is a factor of 18 at 125 °C, and of 6 at 400 °C.", "forward at 125 °C": {"log10_per_second": {"HSE06": -1.3, "HISS": -3.7, "r²SCAN": -0.3, "r²SCAN+rVV10": -0.3, "RPBE": 1.0}, "spread_in_decades": 4.7, "rate_over_that_with_D_for_every_moving_H": 3.0}, "forward at 400 °C": {"log10_per_second": {"HSE06": 4.7, "HISS": 3.3, "r²SCAN": 5.3, "r²SCAN+rVV10": 5.3, "RPBE": 6.1}, "spread_in_decades": 2.8, "rate_over_that_with_D_for_every_moving_H": 2.1}, "reverse at 125 °C": {"log10_per_second": {"HSE06": -0.9, "HISS": -2.9, "r²SCAN": 0.5, "r²SCAN+rVV10": 0.6, "RPBE": 1.0}, "spread_in_decades": 3.9, "rate_over_that_with_D_for_every_moving_H": 2.8}, "reverse at 400 °C": {"log10_per_second": {"HSE06": 5.0, "HISS": 3.8, "r²SCAN": 5.8, "r²SCAN+rVV10": 5.9, "RPBE": 6.1}, "spread_in_decades": 2.3, "rate_over_that_with_D_for_every_moving_H": 2.2}}, "electrons_in_HSE06": {"gap of Si₀.₇₅Ge₀.₂₅, eV": 0.91, "start": {"iao_charges": {"H209": -0.09, "S210": -0.1, "H211": 0.12, "H212": 0.11, "Si100": 0.07}}, "top": {"iao_charges": {"H209": -0.12, "S210": -0.28, "H211": 0.13, "H212": 0.15, "Si100": 0.26}, "localised orbitals over the valence edge of Si₀.₇₅Ge₀.₂₅": [{"eV": -0.72, "spin": "both", "filling": 1.0, "largest_shares": {"S210": 0.12, "Si105": 0.11, "Si100": 0.11, "Ge93": 0.09}}]}, "end": {"iao_charges": {"H209": -0.05, "S210": -0.27, "H211": 0.14, "H212": 0.06, "Si100": 0.17}}}, "ends_in_HSE06": {"start": [{"atom": "H209", "bonds_angstrom": {"Si100": 1.48}}, {"atom": "S210", "bonds_angstrom": {"H211": 1.334, "H212": 1.336}, "bond_angles_degrees": [94.0]}, {"atom": "H211", "bonds_angstrom": {"S210": 1.334}}, {"atom": "H212", "bonds_angstrom": {"S210": 1.336}}, {"atom": "Si100", "bonds_angstrom": {"H209": 1.48, "Si105": 2.323, "Si92": 2.324, "Ge93": 2.37}, "bond_angles_degrees": [99.8, 102.8, 106.1, 114.7, 115.4, 117.2]}], "end": [{"atom": "H209", "bonds_angstrom": {"H212": 0.753}}, {"atom": "S210", "bonds_angstrom": {"H211": 1.342, "Si100": 2.166}, "bond_angles_degrees": [97.4]}, {"atom": "H211", "bonds_angstrom": {"S210": 1.342}}, {"atom": "H212", "bonds_angstrom": {"H209": 0.753}}, {"atom": "Si100", "bonds_angstrom": {"S210": 2.166, "Si105": 2.279, "Si92": 2.323, "Ge93": 2.425}, "bond_angles_degrees": [96.5, 102.5, 105.2, 111.1, 119.2, 122.6]}]}, "near_atoms_in_HSE06_angstrom": {"start": {"H212": [-0.51, -1.63, 1.45], "H209": [0.52, 0.02, -0.11], "S210": [0.11, -0.98, 2.45], "Si100": [1.45, -1.05, -0.53], "H211": [-0.04, 0.22, 1.88], "O107": [-1.61, 1.07, -1.13], "O108": [-0.33, 2.83, -0.08], "Si97": [-1.85, 2.25, -0.05], "Si92": [0.22, -2.53, -1.83], "O197": [-2.35, 1.54, 1.32], "Si89": [-2.62, 0.07, -1.95], "Ge93": [3.04, 0.23, -1.72], "Si90": [0.39, 3.17, -1.58], "Si83": [-1.17, -1.23, -3.2], "Si105": [2.74, -2.04, 1.14], "Si82": [1.57, 1.63, -2.98], "O190": [-1.56, -3.46, 0.91], "O174": [3.36, -0.76, 1.98], "O196": [-3.54, -1.73, 0.81], "O192": [-2.14, 0.29, 3.6], "O172": [1.93, 0.99, 3.55], "Si99": [-0.82, -4.09, -0.4], "Si138": [-2.72, 1.62, 2.89], "Si74": [0.26, 0.23, -4.4], "O200": [2.3, -3.14, 2.29], "Si131": [-2.94, -2.99, 1.62], "Si135": [3.01, -0.22, 3.47], "O204": [-2.59, -2.44, 3.1], "O157": [0.57, 3.19, 3.73], "O206": [2.47, -1.48, 4.34], "Si127": [2.03, 2.56, 3.95], "Si117": [2.07, -2.99, 3.89], "O183": [0.53, -3.38, 4.21]}, "top, those over 0.1 Å from the start": {"H212": [0.0, 0.0, 0.0], "H209": [0.49, 0.23, -0.87], "S210": [-0.16, -0.79, 1.4], "H211": [0.51, 0.25, 1.95], "O107": [-1.68, 1.16, -1.18], "O192": [-2.03, 0.2, 3.5], "O200": [2.21, -3.14, 2.24], "O204": [-2.49, -2.48, 3.12], "O206": [2.29, -1.46, 4.25], "Si117": [1.96, -3.0, 3.84], "O183": [0.44, -3.41, 4.17]}, "end, those over 0.1 Å from the start": {"H212": [-0.07, 0.45, -1.14], "H209": [0.24, 0.28, -1.81], "S210": [0.05, -0.47, 1.07], "Si100": [1.47, -1.21, -0.38], "H211": [0.71, 0.64, 1.42], "O107": [-1.89, 1.33, -1.27], "Si97": [-1.93, 2.37, -0.05], "O197": [-2.43, 1.6, 1.28], "Ge93": [2.96, 0.25, -1.61], "Si105": [2.87, -2.21, 1.11], "O174": [3.39, -0.87, 1.95], "O192": [-1.97, 0.19, 3.44], "O172": [2.03, 0.99, 3.46], "O204": [-2.42, -2.47, 3.1], "O206": [2.31, -1.49, 4.25]}}, "other_routes_in_r²SCAN": ["Its top lies 0.10 eV over the given one's.", "Its top lies 0.14 eV over the given one's."], "run_times": ["r²SCAN relaxation in our DFT code (208 atoms): 37 s on 16 vCPUs (AMD EPYC).", "r²SCAN single point with a search for lower states in our DFT code, 4 runs (208 to 211 atoms): 90 to 133 s each on 16 vCPUs (AMD EPYC, Intel Xeon 6975P-C).", "sketches of the reaction's routes from a model of springs, 2 runs: 4 to 5 s each on 2 vCPUs (AMD EPYC).", "searches for saddles and their ends with a learned potential, and not DFT, 2 runs (211 atoms): 95 to 138 s each on one shared H100.", "r²SCAN single point in our DFT code, 16 runs (211 atoms): 25 to 86 s each on 16 vCPUs (AMD EPYC, AMD EPYC 9755, Intel Xeon).", "r²SCAN relaxation of a reaction's end in our DFT code, 26 runs (211 atoms): 53 to 302 s each on 16 vCPUs (AMD EPYC, Intel Xeon, Intel Xeon 6975P-C).", "r²SCAN elastic band in our DFT code, 9 runs (211 atoms): 521 to 3,634 s each on 16 vCPUs (AMD EPYC, Intel Xeon, Intel Xeon 6975P-C).", "HSE06 relaxation in our DFT code (208 atoms): 221 s on 16 vCPUs (AMD EPYC).", "HSE06 single point with a search for lower states in our DFT code (208 atoms): 34 s on one H100.", "HSE06 relaxation of a reaction's end in our DFT code, 2 runs (211 atoms): 499 to 593 s each on 16 vCPUs (AMD EPYC, AMD EPYC 9755).", "HSE06 elastic band in our DFT code (211 atoms): 2,183 s on 32 vCPUs (AMD EPYC).", "HSE06 single point with a search for lower states in our DFT code, 3 runs (211 atoms): 456 to 505 s each on 32 vCPUs (AMD EPYC, Intel Xeon).", "HISS single point with a search for lower states in our DFT code, 3 runs (211 atoms): 493 to 905 s each on 32 vCPUs (AMD EPYC, Intel Xeon).", "HISS single point with a search for lower states in our DFT code (208 atoms): 58 s on one H200.", "RPBE single point with a search for lower states in our DFT code, 4 runs (208 to 211 atoms): 51 to 150 s each on 16 vCPUs (AMD EPYC, Intel Xeon, Intel Xeon 6975P-C).", "r²SCAN+rVV10 single point with a search for lower states in our DFT code, 4 runs (208 to 211 atoms): 75 to 124 s each on 16 vCPUs (AMD EPYC, Intel Xeon, Intel Xeon 6975P-C).", "r²SCAN displacements of hydrogen in our DFT code, 3 runs (211 atoms): 333 to 952 s each on 16 vCPUs (AMD EPYC 9755, Intel Xeon).", "search of the reaction's routes with the learned potential PET-MAD (211 atoms): 836 s on 16 vCPUs (AMD EPYC)."]}